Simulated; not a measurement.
{"series": "Core levels after adsorption of acetone on amorphous SiO₂", "what_changes": "how the surface is ended", "about": "These values are gathered from the members' own records, and the series may have further members that aren't given here. A pair of members is compared in the methods that have both. The methods disagree on it if two put it in opposite orders, each by more than any stated margin, and it's otherwise too close to tell if one is within that margin. Signs are counted likewise. A percentage is null where the mean size is within the margin. Agreement between methods doesn't show that they're right.", "quantities": [{"quantity": "O 1s binding energy from the clean face's vacuum level, in eV", "methods_and_checks": ["Plane-wave PAW DFT in VASP 6.6.1, as the difference of total energies with and without a core hole, corrected on a surface for the hole's periodic images. Each functional takes the same structure, which r²SCAN+rVV10 in our DFT code relaxed, mostly from a learned potential's proposal. Each element's binding energies are tied to one measured line, so the functionals' agreement on their size shows little, and it's their changes between members that test them. The runs have a frozen core, and on our test molecules r²SCAN's 2p shifts of Al, Si, P and S were on average 6 to 7% larger than all-electron PySCF's, by up to 0.6 eV, and some metals' were off by as large a share or more. A small shift whose initial- and final-state parts nearly cancel can be off by a larger one. A member with unlike atoms of an element gives the sort that its note names. Unless the quantity names an element, that atom can be of another element from one member to the next, as the one that binds comes first. Outside metals each face has its own zero, its vacuum level, so a change of binding energy between faces includes that of their potentials, and spectra wouldn't show it as it stands. Members can differ in their site and coverage, and their own records have the known errors."], "members": [{"member": "amorphous SiO₂ with 4.1 OH per nm²", "note": "1s of O in acetone (which has no bond to the surface), bonded to C; its sort is unchecked against measurements", "r²SCAN": 538.54, "HSE06": 538.53, "PBEsol": 538.6}, {"member": "dried amorphous SiO₂, with strained, exposed Si and 1.4 free OH per nm²", "note": "1s of O in acetone, bonded to C, and to Si of the surface; its own record has a doubt; its sort is unchecked against measurements. Its energy was slow to settle, probably as electrons drifted into a level that the hole pulls down, so every functional's value may include some or all of that transfer.", "r²SCAN": 540.33, "HSE06": 540.38, "PBEsol": 540.31}], "agreement": {"margin": 0.1, "all methods": {"on_each_member's_sign": {"agree": 2, "disagree": 0}, "on_each_pair's_order": {"agree": 1, "disagree": 0}}, "HSE06 against r²SCAN": {"on_each_member's_sign": {"agree": 2, "disagree": 0}, "on_each_pair's_order": {"agree": 1, "disagree": 0}, "mean_difference": 0.02, "mean_absolute_difference_as_percent_of_the_mean_size": 0.0, "mean_absolute_difference_in_changes_between_members_as_percent_of_their_mean_size": 3.4}, "PBEsol against r²SCAN": {"on_each_member's_sign": {"agree": 2, "disagree": 0}, "on_each_pair's_order": {"agree": 1, "disagree": 0}, "mean_difference": 0.02, "mean_absolute_difference_as_percent_of_the_mean_size": 0.0, "mean_absolute_difference_in_changes_between_members_as_percent_of_their_mean_size": 4.5}}}, {"quantity": "shift from free acetone's O bonded to C, in eV", "methods_and_checks": ["Plane-wave PAW DFT in VASP 6.6.1, as the difference of total energies with and without a core hole, corrected on a surface for the hole's periodic images. Each functional takes the same structure, which r²SCAN+rVV10 in our DFT code relaxed, mostly from a learned potential's proposal. Each element's binding energies are tied to one measured line, so the functionals' agreement on their size shows little, and it's their changes between members that test them. The runs have a frozen core, and on our test molecules r²SCAN's 2p shifts of Al, Si, P and S were on average 6 to 7% larger than all-electron PySCF's, by up to 0.6 eV, and some metals' were off by as large a share or more. A small shift whose initial- and final-state parts nearly cancel can be off by a larger one. A member with unlike atoms of an element gives the sort that its note names. Unless the quantity names an element, that atom can be of another element from one member to the next, as the one that binds comes first. Outside metals each face has its own zero, its vacuum level, so a change of binding energy between faces includes that of their potentials, and spectra wouldn't show it as it stands. Members can differ in their site and coverage, and their own records have the known errors."], "members": [{"member": "amorphous SiO₂ with 4.1 OH per nm²", "note": "1s of O in acetone (which has no bond to the surface), bonded to C; counted from free acetone's O bonded to C; its sort is unchecked against measurements", "r²SCAN": 0.76, "HSE06": 0.74, "PBEsol": 0.72}, {"member": "dried amorphous SiO₂, with strained, exposed Si and 1.4 free OH per nm²", "note": "1s of O in acetone, bonded to C, and to Si of the surface; counted from free acetone's O bonded to C; its own record has a doubt; its sort is unchecked against measurements. Its energy was slow to settle, probably as electrons drifted into a level that the hole pulls down, so every functional's value may include some or all of that transfer.", "r²SCAN": 2.55, "HSE06": 2.59, "PBEsol": 2.43}], "agreement": {"margin": 0.1, "all methods": {"on_each_member's_sign": {"agree": 2, "disagree": 0}, "on_each_pair's_order": {"agree": 1, "disagree": 0}}, "HSE06 against r²SCAN": {"on_each_member's_sign": {"agree": 2, "disagree": 0}, "on_each_pair's_order": {"agree": 1, "disagree": 0}, "mean_difference": 0.01, "mean_absolute_difference_as_percent_of_the_mean_size": 1.8, "mean_absolute_difference_in_changes_between_members_as_percent_of_their_mean_size": 3.4}, "PBEsol against r²SCAN": {"on_each_member's_sign": {"agree": 2, "disagree": 0}, "on_each_pair's_order": {"agree": 1, "disagree": 0}, "mean_difference": -0.08, "mean_absolute_difference_as_percent_of_the_mean_size": 4.8, "mean_absolute_difference_in_changes_between_members_as_percent_of_their_mean_size": 4.5}}}, {"quantity": "C 1s binding energy from the clean face's vacuum level, in eV", "methods_and_checks": ["Plane-wave PAW DFT in VASP 6.6.1, as the difference of total energies with and without a core hole, corrected on a surface for the hole's periodic images. Each functional takes the same structure, which r²SCAN+rVV10 in our DFT code relaxed, mostly from a learned potential's proposal. Each element's binding energies are tied to one measured line, so the functionals' agreement on their size shows little, and it's their changes between members that test them. The runs have a frozen core, and on our test molecules r²SCAN's 2p shifts of Al, Si, P and S were on average 6 to 7% larger than all-electron PySCF's, by up to 0.6 eV, and some metals' were off by as large a share or more. A small shift whose initial- and final-state parts nearly cancel can be off by a larger one. A member with unlike atoms of an element gives the sort that its note names. Unless the quantity names an element, that atom can be of another element from one member to the next, as the one that binds comes first. Outside metals each face has its own zero, its vacuum level, so a change of binding energy between faces includes that of their potentials, and spectra wouldn't show it as it stands. Members can differ in their site and coverage, and their own records have the known errors."], "members": [{"member": "amorphous SiO₂ with 4.1 OH per nm²", "note": "1s of C in acetone (which has no bond to the surface), bonded to O and 2 C; its own record has a doubt; its sort is unchecked against measurements. Its energy was slow to settle, probably as electrons drifted into a level that the hole pulls down, so every functional's value may include some or all of that transfer.", "HSE06": 294.43, "PBEsol": 294.15}, {"member": "dried amorphous SiO₂, with strained, exposed Si and 1.4 free OH per nm²", "note": "1s of C in acetone, bonded to O and 2 C; its own record has a doubt; its sort is unchecked against measurements. Its energy was slow to settle, probably as electrons drifted into a level that the hole pulls down, so every functional's value may include some or all of that transfer. Its values, but for PBEsol's, are from a second start, which stops sooner, with less transfer of electrons, and where a transfer is real the first may be the better.", "HSE06": 295.37, "PBEsol": 294.52}]}, {"quantity": "shift from free acetone's C bonded to O and 2 C, in eV", "methods_and_checks": ["Plane-wave PAW DFT in VASP 6.6.1, as the difference of total energies with and without a core hole, corrected on a surface for the hole's periodic images. Each functional takes the same structure, which r²SCAN+rVV10 in our DFT code relaxed, mostly from a learned potential's proposal. Each element's binding energies are tied to one measured line, so the functionals' agreement on their size shows little, and it's their changes between members that test them. The runs have a frozen core, and on our test molecules r²SCAN's 2p shifts of Al, Si, P and S were on average 6 to 7% larger than all-electron PySCF's, by up to 0.6 eV, and some metals' were off by as large a share or more. A small shift whose initial- and final-state parts nearly cancel can be off by a larger one. A member with unlike atoms of an element gives the sort that its note names. Unless the quantity names an element, that atom can be of another element from one member to the next, as the one that binds comes first. Outside metals each face has its own zero, its vacuum level, so a change of binding energy between faces includes that of their potentials, and spectra wouldn't show it as it stands. Members can differ in their site and coverage, and their own records have the known errors."], "members": [{"member": "amorphous SiO₂ with 4.1 OH per nm²", "note": "1s of C in acetone (which has no bond to the surface), bonded to O and 2 C; counted from free acetone's C bonded to O and 2 C; its own record has a doubt; its sort is unchecked against measurements. Its energy was slow to settle, probably as electrons drifted into a level that the hole pulls down, so every functional's value may include some or all of that transfer.", "HSE06": 0.59, "PBEsol": 0.45}, {"member": "dried amorphous SiO₂, with strained, exposed Si and 1.4 free OH per nm²", "note": "1s of C in acetone, bonded to O and 2 C; counted from free acetone's C bonded to O and 2 C; its own record has a doubt; its sort is unchecked against measurements. Its energy was slow to settle, probably as electrons drifted into a level that the hole pulls down, so every functional's value may include some or all of that transfer. Its values, but for PBEsol's, are from a second start, which stops sooner, with less transfer of electrons, and where a transfer is real the first may be the better.", "HSE06": 1.53, "PBEsol": 0.82}]}, {"quantity": "shift from free acetone's C bonded to 3 H and C, in eV", "methods_and_checks": ["Plane-wave PAW DFT in VASP 6.6.1, as the difference of total energies with and without a core hole, corrected on a surface for the hole's periodic images. Each functional takes the same structure, which r²SCAN+rVV10 in our DFT code relaxed, mostly from a learned potential's proposal. Each element's binding energies are tied to one measured line, so the functionals' agreement on their size shows little, and it's their changes between members that test them. The runs have a frozen core, and on our test molecules r²SCAN's 2p shifts of Al, Si, P and S were on average 6 to 7% larger than all-electron PySCF's, by up to 0.6 eV, and some metals' were off by as large a share or more. A small shift whose initial- and final-state parts nearly cancel can be off by a larger one. A member with unlike atoms of an element gives the sort that its note names. Unless the quantity names an element, that atom can be of another element from one member to the next, as the one that binds comes first. Outside metals each face has its own zero, its vacuum level, so a change of binding energy between faces includes that of their potentials, and spectra wouldn't show it as it stands. Members can differ in their site and coverage, and their own records have the known errors."], "members": [{"member": "amorphous SiO₂ with 4.1 OH per nm²", "note": "1s of C in acetone (which has no bond to the surface), bonded to 3 H and C; counted from free acetone's C bonded to 3 H and C; its sort is unchecked against measurements", "r²SCAN": -0.08, "HSE06": -0.1, "PBEsol": -0.14}, {"member": "dried amorphous SiO₂, with strained, exposed Si and 1.4 free OH per nm²", "note": "1s of C in acetone, bonded to 3 H and C; the mean of 1 at 0.69 and 1 at 1.44 in r²SCAN; counted from free acetone's C bonded to 3 H and C; its own record has a doubt; its sort is unchecked against measurements. At least one line's energy was slow to settle, probably as electrons drifted into a level that the hole pulls down, so every functional's value may include some or all of that transfer.", "r²SCAN": 1.06, "HSE06": 1.1, "PBEsol": 0.97}], "agreement": {"margin": 0.1, "all methods": {"on_each_member's_sign": {"agree": 1, "disagree": 0, "too_close_to_tell": 1}, "on_each_pair's_order": {"agree": 1, "disagree": 0}}, "HSE06 against r²SCAN": {"on_each_member's_sign": {"agree": 1, "disagree": 0, "too_close_to_tell": 1}, "on_each_pair's_order": {"agree": 1, "disagree": 0}, "mean_difference": 0.01, "mean_absolute_difference_as_percent_of_the_mean_size": 5.3, "mean_absolute_difference_in_changes_between_members_as_percent_of_their_mean_size": 5.3}, "PBEsol against r²SCAN": {"on_each_member's_sign": {"agree": 1, "disagree": 0, "too_close_to_tell": 1}, "on_each_pair's_order": {"agree": 1, "disagree": 0}, "mean_difference": -0.075, "mean_absolute_difference_as_percent_of_the_mean_size": 13.2, "mean_absolute_difference_in_changes_between_members_as_percent_of_their_mean_size": 2.6}}}]}